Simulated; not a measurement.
{"material": "K(110) on MoB(112) (α-MoB structure)", "family": "metal films on borides", "design": {"metal": "K(110)", "substrate": "MoB(112)"}, "interface": "K(110) on MoB(112) (α-MoB structure)", "metal_structure": "bcc", "model": "A clean film on a clean face, at 0 K. It is strained to a common cell with at least six of its atoms to a layer, and never to a smaller one or a multiple of that, even where the two lattices match, so it usually meets the face at many different sites. The work of adhesion is the work to part them, or twice the metal's surface energy if that is less. The contact angle follows from it by the Young–Dupré equation.", "method": "r²SCAN+rVV10 with PAW at 450 eV, in the DFT code. The learned potential PET-MAD searched for the face's reconstruction and the film's placing, and DFT relaxed the lowest that it found, with the ceramic's lower half held and the film's outer layers rigid. There is no dipole correction. Each material's crystal and surface energy, and an insulator's band edges, were calculated once beforehand, and aren't among this design's timed runs.", "check_against_measurements": {"summary": "The work of adhesion was compared with published wetting, mostly read at second hand (Samsonov 1973, Passerone 2006 and 2007, and others). Nearly all is of liquid drops, whose works were divided by 0.78, the median ratio of the liquids' measured tensions to the calculated surface energies. On 18 pairs, changes were 1.21 J/m² off, against 1.36 for predicting none. All 18 were calculated to wet fully, though 13 were measured at over 90°, perhaps on oxidised faces. Each value is then twice the metal's surface energy, whatever the substrate. With one disputed pair, Cu on TiB₂, the method is no better than predicting no change. The height is unchecked. Those pairs are all on TiB₂, ZrB₂ and HfB₂, so the other borides are unchecked, as are films of Sb, Bi and compounds.", "properties": {"work of adhesion": {"bar": "missed, with an error in a change of 1.21 J/m² where at most 0.45 was allowed, and 55% of signs right where 80% were needed", "least_change_taken_as_resolved": "1.3 J/m²"}}}, "caution": "Some of these results are doubtful; see the notes after them.", "work_of_adhesion_J_per_m2": 0.26, "work_to_part_J_per_m2": 1.22, "work_to_part_before_sides_relax_J_per_m2": 1.24, "work_to_part_by_PET_MAD_J_per_m2": 1.06, "given_back_as_sides_relax_J_per_m2": {"film": 0.01, "ceramic": 0.01}, "contact_angle_degrees": 0, "metal_surface_energy_J_per_m2": 0.13, "ceramic_surface_energy_mean_of_both_faces_J_per_m2": 3.06, "first_layer_above_highest_ceramic_atom_angstrom": 2.52, "first_layer_to_nearest_ceramic_atom": {"K–B": {"least_angstrom": 3.0, "mean_angstrom": 3.01, "film_atoms": 6, "film_atoms_near_the_least": 6, "near_means_within_angstrom": 0.35}, "K–Mo": {"least_angstrom": 3.62, "mean_angstrom": 3.64, "film_atoms": 6, "film_atoms_near_the_least": 6, "near_means_within_angstrom": 0.35}}, "in_the_top_angstrom_of_a_cell_of_the_bare_face": "4 B and 4 Mo", "area_angstrom2": 115.5, "film_principal_strains": [0.0103, -0.0416], "angle_as_laid_between_film_shortest_in_plane_bond_and_face_shortest_repeat_degrees": 0.0, "k_mesh": [6, 1, 1], "crystals": ["MoB is indexed in I41/amd, with a = 3.111 Å, c = 16.931 Å, as DFT relaxed it. It started from the Crystallography Open Database's entry 9008953, which PET-MAD relaxed first."], "structure_relaxed_by_PET_MAD": {"cell_angstrom": [[4.4, 0.0, 0.0], [0.0, 26.24, 0.0], [0.0, 0.0, 32.333]], "elements": ["B", "B", "B", "B", "B", "B", "Mo", "Mo", "Mo", "Mo", "Mo", "Mo", "Mo", "Mo", "Mo", "Mo", "Mo", "Mo", "B", "B", "B", "B", "B", "B", "B", "B", "B", "B", "B", "B", "Mo", "Mo", "Mo", "Mo", "Mo", "Mo", "Mo", "Mo", "Mo", "Mo", "Mo", "Mo", "B", "B", "B", "B", "B", "B", "B", "B", "B", "B", "B", "B", "Mo", "Mo", "Mo", "Mo", "Mo", "Mo", "Mo", "Mo", "Mo", "Mo", "Mo", "Mo", "B", "B", "B", "B", "B", "B", "B", "B", "B", "B", "B", "B", "Mo", "Mo", "Mo", "Mo", "Mo", "Mo", "Mo", "Mo", "Mo", "Mo", "Mo", "Mo", "B", "B", "B", "B", "B", "B", "K", "K", "K", "K", "K", "K", "K", "K", "K", "K", "K", "K", "K", "K", "K", "K", "K", "K", "K", "K", "K", "K", "K", "K"], "positions_angstrom": [[3.287, 6.449, 5.5], [3.287, 15.196, 5.5], [3.287, 23.943, 5.5], [0.013, 2.076, 5.5], [0.013, 10.822, 5.5], [0.013, 19.569, 5.5], [2.21, 2.667, 5.799], [2.21, 11.414, 5.799], [2.21, 20.16, 5.799], [1.09, 7.04, 5.798], [1.09, 15.786, 5.798], [1.09, 24.533, 5.798], [3.294, 0.04, 6.126], [3.294, 8.787, 6.126], [3.294, 17.534, 6.126], [0.007, 4.414, 6.125], [0.007, 13.161, 6.125], [0.007, 21.907, 6.125], [2.228, 5.077, 5.868], [2.228, 13.824, 5.868], [2.228, 22.57, 5.868], [1.072, 0.704, 5.869], [1.072, 9.451, 5.869], [1.072, 18.198, 5.869], [1.094, 5.819, 7.602], [1.094, 14.566, 7.602], [1.094, 23.313, 7.602], [2.205, 1.445, 7.602], [2.205, 10.192, 7.602], [2.205, 18.939, 7.602], [0.027, 2.12, 7.812], [0.027, 10.866, 7.812], [0.027, 19.613, 7.812], [3.273, 6.493, 7.812], [3.273, 15.239, 7.812], [3.273, 23.986, 7.812], [1.1, 8.232, 8.207], [1.1, 16.979, 8.207], [1.1, 25.726, 8.207], [2.2, 3.859, 8.207], [2.2, 12.606, 8.207], [2.2, 21.352, 8.207], [0.0, 4.54, 8.384], [0.0, 13.287, 8.384], [0.0, 22.033, 8.384], [3.3, 0.167, 8.384], [3.3, 8.913, 8.384], [3.3, 17.66, 8.384], [3.292, 5.26, 9.757], [3.292, 14.006, 9.757], [3.291, 22.753, 9.757], [0.007, 0.887, 9.756], [0.008, 9.634, 9.757], [0.007, 18.38, 9.756], [2.215, 1.584, 9.938], [2.216, 10.331, 9.937], [2.216, 19.078, 9.937], [1.085, 5.957, 9.936], [1.085, 14.704, 9.936], [1.084, 23.45, 9.937], [3.276, 7.676, 10.315], [3.276, 16.423, 10.314], [3.275, 25.17, 10.315], [0.025, 3.303, 10.315], [0.026, 12.05, 10.316], [0.025, 20.797, 10.315], [2.205, 3.992, 10.507], [2.206, 12.739, 10.508], [2.205, 21.485, 10.507], [1.093, 8.366, 10.507], [1.092, 17.112, 10.504], [1.092, 25.86, 10.508], [1.062, 4.752, 12.23], [1.062, 13.496, 12.217], [1.06, 22.242, 12.221], [2.237, 0.377, 12.219], [2.239, 9.125, 12.23], [2.239, 17.875, 12.24], [0.027, 1.044, 11.988], [0.03, 9.79, 11.987], [0.03, 18.535, 11.987], [3.273, 5.415, 11.988], [3.275, 14.163, 11.987], [3.272, 22.908, 11.987], [1.08, 7.15, 12.328], [1.08, 15.899, 12.325], [1.078, 24.642, 12.326], [2.225, 2.778, 12.328], [2.227, 11.523, 12.328], [2.226, 20.269, 12.328], [0.018, 3.361, 12.637], [0.02, 12.108, 12.642], [0.018, 20.852, 12.638], [3.283, 7.734, 12.638], [3.282, 16.48, 12.636], [3.282, 25.228, 12.638], [2.808, 35.45, 15.166], [4.881, 31.065, 15.171], [7.052, 26.662, 15.167], [4.927, 22.315, 15.163], [2.88, 17.967, 15.163], [5.032, 39.825, 15.162], [3.045, 38.105, 19.242], [5.085, 33.722, 19.239], [2.594, 29.271, 19.233], [4.604, 24.823, 19.239], [6.929, 20.444, 19.132], [0.843, 16.167, 19.178], [2.408, 35.802, 23.084], [3.875, 31.429, 23.084], [5.341, 27.056, 23.084], [2.408, 22.682, 23.084], [3.875, 18.309, 23.084], [5.341, 40.176, 23.084], [3.875, 37.989, 26.833], [5.341, 33.616, 26.833], [2.408, 29.242, 26.833], [3.875, 24.869, 26.833], [5.341, 20.496, 26.833], [2.408, 16.122, 26.833]]}, "structure_relaxed_by_DFT": {"cell_angstrom": [[4.4, 0.0, 0.0], [0.0, 26.24, 0.0], [0.0, 0.0, 32.333]], "elements": ["B", "B", "B", "B", "B", "B", "Mo", "Mo", "Mo", "Mo", "Mo", "Mo", "Mo", "Mo", "Mo", "Mo", "Mo", "Mo", "B", "B", "B", "B", "B", "B", "B", "B", "B", "B", "B", "B", "Mo", "Mo", "Mo", "Mo", "Mo", "Mo", "Mo", "Mo", "Mo", "Mo", "Mo", "Mo", "B", "B", "B", "B", "B", "B", "B", "B", "B", "B", "B", "B", "Mo", "Mo", "Mo", "Mo", "Mo", "Mo", "Mo", "Mo", "Mo", "Mo", "Mo", "Mo", "B", "B", "B", "B", "B", "B", "B", "B", "B", "B", "B", "B", "Mo", "Mo", "Mo", "Mo", "Mo", "Mo", "Mo", "Mo", "Mo", "Mo", "Mo", "Mo", "B", "B", "B", "B", "B", "B", "K", "K", "K", "K", "K", "K", "K", "K", "K", "K", "K", "K", "K", "K", "K", "K", "K", "K", "K", "K", "K", "K", "K", "K"], "positions_angstrom": [[3.287, 6.449, 5.5], [3.287, 15.196, 5.5], [3.287, 23.943, 5.5], [0.013, 2.076, 5.5], [0.013, 10.822, 5.5], [0.013, 19.569, 5.5], [2.21, 2.667, 5.799], [2.21, 11.414, 5.799], [2.21, 20.16, 5.799], [1.09, 7.04, 5.798], [1.09, 15.786, 5.798], [1.09, 24.533, 5.798], [3.294, 0.04, 6.126], [3.294, 8.787, 6.126], [3.294, 17.534, 6.126], [0.007, 4.414, 6.125], [0.007, 13.161, 6.125], [0.007, 21.907, 6.125], [2.228, 5.077, 5.868], [2.228, 13.824, 5.868], [2.228, 22.57, 5.868], [1.072, 0.704, 5.869], [1.072, 9.451, 5.869], [1.072, 18.198, 5.869], [1.094, 5.819, 7.602], [1.094, 14.566, 7.602], [1.094, 23.313, 7.602], [2.205, 1.445, 7.602], [2.205, 10.192, 7.602], [2.205, 18.939, 7.602], [0.027, 2.12, 7.812], [0.027, 10.866, 7.812], [0.027, 19.613, 7.812], [3.273, 6.493, 7.812], [3.273, 15.239, 7.812], [3.273, 23.986, 7.812], [1.1, 8.232, 8.207], [1.1, 16.979, 8.207], [1.1, 25.726, 8.207], [2.2, 3.859, 8.207], [2.2, 12.606, 8.207], [2.2, 21.352, 8.207], [0.0, 4.54, 8.384], [0.0, 13.287, 8.384], [0.0, 22.033, 8.384], [3.3, 0.167, 8.384], [3.3, 8.913, 8.384], [3.3, 17.66, 8.384], [3.285, 5.264, 9.756], [3.286, 14.011, 9.756], [3.285, 22.758, 9.756], [0.014, 0.891, 9.756], [0.016, 9.638, 9.756], [0.015, 18.385, 9.756], [2.224, 1.578, 9.923], [2.226, 10.324, 9.924], [2.226, 19.071, 9.924], [1.076, 5.951, 9.924], [1.076, 14.698, 9.923], [1.075, 23.444, 9.924], [3.28, 7.68, 10.302], [3.279, 16.427, 10.3], [3.278, 25.173, 10.301], [0.022, 3.307, 10.301], [0.023, 12.053, 10.301], [0.021, 20.8, 10.302], [2.194, 3.987, 10.508], [2.195, 12.735, 10.51], [2.193, 21.481, 10.51], [1.107, 8.36, 10.509], [1.106, 17.106, 10.506], [1.106, 25.855, 10.51], [1.064, 4.708, 12.17], [1.069, 13.453, 12.162], [1.064, 22.198, 12.16], [2.233, 0.333, 12.163], [2.239, 9.08, 12.168], [2.239, 17.83, 12.179], [0.017, 1.021, 11.987], [0.023, 9.766, 11.988], [0.023, 18.512, 11.987], [3.28, 5.392, 11.987], [3.285, 14.14, 11.986], [3.28, 22.886, 11.987], [1.089, 7.127, 12.32], [1.09, 15.876, 12.318], [1.086, 24.619, 12.318], [2.214, 2.754, 12.319], [2.217, 11.499, 12.319], [2.215, 20.245, 12.32], [0.011, 3.339, 12.629], [0.014, 12.088, 12.631], [0.011, 20.832, 12.63], [3.292, 7.713, 12.631], [3.291, 16.458, 12.627], [3.288, 25.208, 12.63], [2.664, 35.493, 15.154], [5.008, 31.1, 15.158], [6.979, 26.716, 15.152], [5.06, 22.366, 15.15], [2.761, 17.99, 15.155], [5.11, 39.849, 15.148], [3.085, 38.074, 19.208], [5.089, 33.684, 19.21], [2.592, 29.242, 19.221], [4.582, 24.83, 19.207], [6.927, 20.486, 19.128], [0.833, 16.17, 19.153], [2.407, 35.804, 23.093], [3.874, 31.431, 23.093], [5.341, 27.057, 23.093], [2.407, 22.684, 23.093], [3.874, 18.311, 23.093], [5.341, 40.177, 23.093], [3.874, 37.991, 26.842], [5.341, 33.617, 26.842], [2.407, 29.244, 26.842], [3.874, 24.871, 26.842], [5.341, 20.497, 26.842], [2.407, 16.124, 26.842]]}, "work_of_adhesion_is_capped": "The calculated work to part is larger than the metal's own work of cohesion, so the work of adhesion is the latter. The work to part is the interface's, and a margin of under about 0.1 J/m² doesn't settle which would break first.", "notes_on_the_results": {"warnings": ["The first layer's atoms have moved sideways against one another by 1.2 Å in rms, so that layer has turned or rearranged under the rest of the film, and the results are for that structure. In PET-MAD this placing takes 1.06 J/m² to part, against a median of 1.05 for all 16."]}, "run_times": ["search of a film's placings with PET-MAD (120 atoms): 104 s on 16 vCPUs (AMD EPYC).", "r²SCAN+rVV10 relaxation of a slab, 5 runs (24 to 120 atoms): 32 to 239 s each on 16 vCPUs (AMD EPYC, Intel Xeon)."]}